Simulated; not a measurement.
{"formula": "DyWO4Br", "space_group": "P-1", "property": "relaxed structure and formation energy", "method": {"name": "r²SCAN", "program": "our DFT code", "known_error": "On compounds of trivalent lanthanides with 4f in the core in our tests, it missed measured volumes by 1.5% and five formation enthalpies by 0.1 eV per atom on average. Its competing phases and elements may have used any of our builds. Put on one zero, their energies agreed within 0.13 meV per atom in nine of ten, but about one magnetic run in fifty ended in another state."}, "notes": ["The values with spin–orbit coupling rest on a further run, with no atom moved. All the others leave it out. In our tests on six compounds, our DFT code and VASP differed by 0.01 eV per atom on average in the coupling's effect on the formation energy.", "The hull is built from a list of measured and predicted phases of these elements, in the same method. Most of those were relaxed by a learned potential and then loosely by DFT, which in a few left the potential's cell as it was.", "A label such as Dy1 counts that element's sites, in the structure's order.", "Our list of phases has no other structure of this formula, so none was compared.", "Dy is calculated as trivalent, with its 4f electrons held in the core, so their moment and levels are left out. Its PAW file is pslibrary's, regenerated with an added f projector that was set by agreement with VASP.", "Holding 4f in the core leaves false steps in formation energy from one lanthanide to the next. In our tests against measurement, and relative to La₂O₃, the sesquioxides in plain r²SCAN are bound too weakly by 0.4 eV for each Pr, 0.25 for Nd and 0.1 for Sm, and too strongly by up to 0.1 for Tb to Er and 0.2 for Tm. Gd's and Lu's, with 4f in the valence, are 0.15 and 0.2 too weak on that scale. The steps are smaller in alloys. The energy above the hull mostly cancels these steps. A frozen 4f shell overstates the lanthanides' contraction. In our r²SCAN tests against measured cells, insulators' volumes were typically 2% too large with Pr or Nd and 1 to 2% too small with Dy to Tm, against 0.5% too large with Y, La or Lu.", "The gap in r²SCAN is usually too narrow, but the 4f levels that are left out, above all Pr's and Tb's, can really lie inside a wide gap, and make the real one narrower still.", "Its values with spin–orbit coupling are our DFT code's without it, plus the changes that VASP finds in r²SCAN, since our DFT code can't add it with our PAW files that hold 4f electrons in the core."], "values": {"formation_energy_eV_per_atom": -2.758, "energy_above_hull_meV_per_atom": 0, "band_gap_eV": 2.94, "gap_is_direct": false, "least_direct_gap_eV": 3.19, "density_g_per_cm3": 6.52, "volume_Å3_per_atom": 17.83, "magnetic_order_without_4f_moments": "none", "formation_energy_with_spin_orbit_eV_per_atom": -2.739, "band_gap_with_spin_orbit_eV": 2.88, "least_direct_gap_with_spin_orbit_eV": 3.11, "dimensions_of_bonding": 3, "is_polar": false, "nearest_neighbours_Å": {"W–O": 1.76, "Dy–O": 2.24, "Dy–Br": 2.89}, "neighbours": {"Dy1": "6 O at 2.25 to 2.40 Å and 1 Br at 3.01 Å [1 more Br at 3.99 Å]", "Dy2": "4 O at 2.24 to 2.42 Å and 3 Br (1 at 2.89, 1 at 2.90 and 1 at 2.91 Å) [1 more O at 3.16 Å]", "W1 and W2": "4 O at 1.76 to 1.83 Å [WO₄ tetrahedron, angles 104 to 116°]", "O1 and O3": "1 W at 1.82 to 1.83 Å and 2 Dy at 2.29 to 2.42 Å", "O2, O4, O5, O6, O7 and O8": "1 W at 1.76 to 1.78 Å and 1 Dy at 2.24 to 2.28 Å", "Br1": "2 Dy at 2.90 and 2.91 Å (107° apart)", "Br2": "2 Dy at 2.89 and 3.01 Å (135° apart)"}, "shortest_distances_of_other_pairs_Å": {"Dy–W": 3.5, "W–W": 3.77, "Dy–Dy": 3.77}, "lowest_mixture_of_other_formulas": [{"formula": "Dy2W3O12", "space_group": "C2/c", "share_of_atoms": 0.809, "formation_energy_eV_per_atom": -2.882, "structure_is_from": "the Materials Project"}, {"formula": "DyBr3", "space_group": "C2/m", "share_of_atoms": 0.191, "formation_energy_eV_per_atom": -2.159, "structure_is_by_analogy": true}], "energy_above_that_mixture_meV_per_atom": -14}, "structure": {"cell": {"a": 6.946, "b": 7.236, "c": 10.87, "alpha": 102.79, "beta": 108.23, "gamma": 94.82}, "sites": [["Dy", "2i", 0.1227, 0.3372, 0.2346], ["Dy", "2i", 0.1653, 0.1045, 0.732], ["W", "2i", 0.2251, 0.8165, 0.1328], ["W", "2i", 0.2679, 0.5865, 0.6253], ["O", "2i", 0.0925, 0.0095, 0.1836], ["O", "2i", 0.1453, 0.6311, 0.198], ["O", "2i", 0.157, 0.7806, 0.7025], ["O", "2i", 0.1539, 0.7364, 0.9571], ["O", "2i", 0.1612, 0.5031, 0.4474], ["O", "2i", 0.2285, 0.3964, 0.697], ["O", "2i", 0.4657, 0.3471, 0.3334], ["O", "2i", 0.5062, 0.1124, 0.796], ["Br", "2i", 0.2367, 0.9911, 0.4787], ["Br", "2i", 0.3136, 0.2796, 0.0181]], "relaxed_in": "r²SCAN", "before_relaxation": {"source": "a calculated one from the Materials Project", "space_group": "P-1", "cell": {"a": 6.994, "b": 7.321, "c": 11.084, "alpha": 104.39, "beta": 107.88, "gamma": 93.82}, "sites": [["Dy", "2i", 0.1169, 0.3426, 0.2322], ["Dy", "2i", 0.1556, 0.1156, 0.7308], ["W", "2i", 0.2292, 0.8136, 0.1328], ["W", "2i", 0.2686, 0.5905, 0.6268], ["O", "2i", 0.1017, 0.0169, 0.1831], ["O", "2i", 0.1303, 0.6396, 0.2], ["O", "2i", 0.1555, 0.7919, 0.7031], ["O", "2i", 0.1593, 0.73, 0.9558], ["O", "2i", 0.1647, 0.5013, 0.4476], ["O", "2i", 0.2189, 0.4064, 0.7003], ["O", "2i", 0.4607, 0.35, 0.3294], ["O", "2i", 0.498, 0.1247, 0.7939], ["Br", "2i", 0.2372, 0.9994, 0.4811], ["Br", "2i", 0.3082, 0.2813, 0.0188]]}}, "notes_on_the_results": {"notes": ["DFT reaches this structure both by itself and after a learned potential has taken the relaxation's first steps. No distortion of lower symmetry was looked for, except any that an order of spins or orbitals brings, so the crystal may be unstable against one.", "Through its 6 O and 1 Br, Dy1 shares an edge with 1 Dy, and corners with 1 Dy and 6 W. Through its 4 O and 3 Br, Dy2 shares edges with 2 Dy, and corners with 1 Dy and 4 W. Through its 4 O, each W shares corners with 5 Dy.", "The formation energy is relative to hcp Dy (taken without spin, though weak 5d moments would lower that metal by about 20 meV per atom in r²SCAN with 4f frozen), bcc W, O₂ molecules and solid Br₂.", "No moments survive from a start with parallel spins.", "The band gap is indirect, from the zone-boundary point k = (0, 0.5, −0.5) to the zone-boundary point k = (0.5, 0, −0.5). The least direct gap lies at the zone-boundary point k = (0, 0.5, −0.5). Here k is in the reciprocal axes of the conventional cell.", "In VASP's r²SCAN, the gap with spin–orbit coupling is 2.89 eV, against 2.95 eV without it."]}, "run_times": {"relaxation_and_ground_state": ["The learned potential PET-OMat, first guess at the structure, which DFT may not use (28 atoms): 13 s on 4 vCPUs (AMD EPYC).", "Our DFT code, r²SCAN single point, 3 runs (28 atoms): from 13 s (20 k-points, spin-polarised) to 17 s (84 k-points) on 16 vCPUs (AMD EPYC), summing to 44 s.", "Our DFT code, r²SCAN relaxation, 2 runs (28 atoms): 14 s (12 k-points, 6 steps) and 28 s (24 k-points, 10 steps) on 16 vCPUs (AMD EPYC).", "Our DFT code, r²SCAN single point with band energies, 3 runs (28 atoms, 24 k-points): from 10 s (bands at 15 k-points) to 27 s (bands at 108 k-points) on 16 vCPUs (AMD EPYC), summing to 52 s."]}}